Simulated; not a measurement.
{"formula": "MnAuSb", "space_group": "F-43m", "property": "relaxed structure and formation energy", "method": {"name": "r²SCAN", "program": "our DFT code", "known_error": "On magnetic metals in our tests, it missed measured formation enthalpies by 0.08 eV per atom and volumes by 2% on average."}, "notes": ["A learned potential took the relaxation's first steps, and DFT finished it. No distortion of lower symmetry was looked for, except any that an order of spins or orbitals brings, so the crystal may be unstable against one.", "The values with spin–orbit coupling rest on a further run, with no atom moved and the spins started along c. All the others leave it out. In our tests on six compounds, our DFT code and VASP differed by 0.01 eV per atom on average in the coupling's effect on the formation energy.", "The hull is built from a list of measured and predicted phases of these elements, in the same method. Most of those were relaxed by a learned potential and then loosely by DFT, which in a few left the potential's cell as it was.", "In our tests the cohesive energies of 22 transition metals missed by 0.4 eV per atom on average, and a compound carries its elements' errors in proportion.", "The states at the Fermi level are averaged over about 0.1 eV.", "The formation energy is relative to antiferromagnetic δ-Mn (lower in r²SCAN than its usual form), fcc Au and rhombohedral Sb.", "Our list of phases has no other structure of this formula, so none was compared.", "r²SCAN can give a metal moments that are too large, or that the real one lacks, and can choose the wrong order.", "r²SCAN's large moments on Mn made several metals' volumes over 5% too large in our tests."], "caution": "Some of these results are doubtful; see the notes after them.", "values": {"formation_energy_eV_per_atom": -0.198, "energy_above_hull_meV_per_atom": 35, "cohesive_energy_eV_per_atom": 3.26, "band_gap_eV": 0.0, "states_at_fermi_level_per_eV_per_atom": 0.06, "unenhanced_sommerfeld_coefficient_mJ_per_K2_per_mol_of_atoms": 0.15, "density_g_per_cm3": 9.4, "volume_Å3_per_atom": 22.0, "magnetic_order": "antiferromagnetic", "kind_of_order_is_decided_in_this_method": true, "net_moment_μB_per_formula_unit": 0.0, "formation_energy_with_spin_orbit_eV_per_atom": -0.218, "band_gap_with_spin_orbit_eV": 0.0, "states_at_fermi_level_with_spin_orbit_per_eV_per_atom": 0.06, "dimensions_of_bonding": 3, "is_polar": false, "nearest_neighbours_Å": {"Au–Sb": 2.78, "Mn–Au": 2.78}, "neighbours": {"Mn": "4 Au at 2.78 Å and 6 Sb at 3.21 Å", "Au": "4 Sb at 2.78 Å and 4 Mn at 2.78 Å", "Sb": "4 Au at 2.78 Å and 6 Mn at 3.21 Å"}, "lowest_mixture_of_other_formulas": [{"formula": "Mn2Au3", "space_group": "I4/mmm", "share_of_atoms": 0.556, "formation_energy_eV_per_atom": -0.326, "structure_is_from": "Alexandria"}, {"formula": "MnSb", "space_group": "P6_3/mmc", "share_of_atoms": 0.222, "formation_energy_eV_per_atom": -0.235, "structure_is_from": "the Materials Project"}, {"formula": "Sb", "share_of_atoms": 0.222}], "energy_above_that_mixture_meV_per_atom": 35}, "measured": ["Measured at an unlisted temperature: a = 6.374 Å (Masumoto and Watanabe, Transactions of the Japan Institute of Metals, 1976; COD 1510238). The relaxed volume is 1.9% larger.", "Measured: volume 21.58 Å³/atom (diffraction)."], "structure": {"cell": {"a": 6.415}, "sites": [["Mn", "4a", 0, 0, 0], ["Au", "4c", 0.25, 0.25, 0.25], ["Sb", "4b", 0.5, 0.5, 0.5]], "relaxed_in": "r²SCAN", "before_relaxation": {"source": "a measured one from the Crystallography Open Database", "space_group": "F-43m", "cell": {"a": 6.374}, "sites": [["Mn", "4a", 0, 0, 0], ["Au", "4c", 0.25, 0.25, 0.25], ["Sb", "4b", 0.5, 0.5, 0.5]]}}, "notes_on_the_results": {"notes": ["The relaxed crystal is itself among the listed phases, one from the Materials Project, and the Materials Project or the COD lists a sample in its space group.", "In its magnetic order, a distortion strains the crystal by up to 0.9%, which is averaged out in the structure that is given.", "It has no gap, as the valence and conduction bands overlap, by at least 0.23 eV.", "With spin–orbit coupling it has no gap, as the valence and conduction bands overlap by at least 0.30 eV. Without it there is none, as they overlap by at least 0.23 eV. The two overlaps come from different k-points, so a change in them needn't all be the coupling's."]}, "run_times": {"relaxation_and_ground_state": ["Our DFT code, r²SCAN single point, 7 runs (spin-polarised): from 4 s (3 atoms, 5×5×5 k-mesh) to 2.2 min (12 atoms, 216 k-points, light settings) on 4 vCPUs (AMD EPYC), summing to 4.1 min.", "Our DFT code, r²SCAN single point, 2 runs (spin-polarised): 34 s (6 atoms, 1,728 k-points) and 37 s (12 atoms, 864 k-points) on 16 vCPUs (AMD EPYC).", "Our DFT code, r²SCAN relaxation (3 atoms, 8×8×8 k-mesh, spin-polarised, 4 steps): 18 s on 4 vCPUs (AMD EPYC).", "Our DFT code, r²SCAN relaxation, 2 runs (spin-polarised): 41 s (3 atoms, 15×15×15 k-mesh, 4 steps) and 2.4 min (12 atoms, 864 k-points, 5 steps) on 16 vCPUs (AMD EPYC).", "Our DFT code, r²SCAN single point with band energies, 4 runs (12 atoms, 864 k-points, spin-polarised): from 41 s (bands at 18 k-points) to 1.9 min (bands at 279 k-points) on 16 vCPUs (AMD EPYC), summing to 4.5 min.", "Our DFT code, r²SCAN single point with density of states (12 atoms, 75 k-points, 600-point k-mesh for the density of states, spin-polarised): 13 s on 16 vCPUs (AMD EPYC).", "Our DFT code, r²SCAN+SOC single point with density of states (12 atoms, 75 k-points, 600-point k-mesh for the density of states): 1.8 min on 16 vCPUs (AMD EPYC).", "Our DFT code, r²SCAN+SOC single point with band energies (12 atoms, 75 k-points, bands at 12 k-points): 55 s on 16 vCPUs (AMD EPYC).", "Together these used 3.4 vCPU-hours."]}}